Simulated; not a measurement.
{"formula": "FeNbTe2", "space_group": "P2_1/c", "property": "magnetic ground state among collinear orders", "method": {"name": "r²SCAN+rVV10", "program": "dft", "known_error": "On metals of V to Ni other than oxides and halides in our tests, it told rightly whether a magnet has a net moment or is an antiferromagnet in 82 of 96, made strong magnets' net moments 14% too large on average, and gave moments to 13 of 22 that have no magnetic order. Its competing phases and elements may have used one too. Put on one zero, their energies agreed within 0.13 meV per atom in nine of ten, but about one magnetic run in fifty ended in another state."}, "notes": ["The moments are spins alone, and a site's is that within a sphere whose radius is about 0.4 of its atom's shortest bond.", "The values with spin–orbit coupling rest on a further run, with no atom moved and the spins started along c. All the others leave it out.", "The polarisation is averaged over about 0.1 eV.", "Moments that are too large can reverse the polarisation's sign, as they do in iron.", "In our tests, without rVV10, r²SCAN made most magnetic metals' net moments too large, a few by over half. A weak moment can be several times too large, and even a large one may not be real.", "r²SCAN puts the magnetic metals Cr, Fe and Co too low in energy beside many of their compounds, so this crystal's energy above the hull may be too high."], "caution": "Some of these results are doubtful; see the notes after them.", "structure": {"cell": {"a": 7.404, "b": 6.357, "c": 8.1, "beta": 92.94}, "sites": [["Fe", "4e", 0.1066, 0.1394, 0.4933], ["Nb", "4e", 0.0216, 0.5277, 0.6913], ["Te", "4e", 0.2297, 0.7514, 0.9682], ["Te", "4e", 0.3092, 0.2394, 0.7534]], "relaxed_in": "r²SCAN+rVV10", "starting_structure": "a measured one from the Crystallography Open Database"}, "values": {"magnetic_order": "ferrimagnetic", "kind_of_order_is_decided_in_this_method": false, "net_moment_μB_per_formula_unit": 1.99, "magnetisation_T": 0.24, "site_moments_μB": {"Fe": 2.52, "Nb": -0.38}, "spin_polarisation_at_fermi_level_percent": 32, "with_spin_orbit": {"sizes_of_spin_moments_μB": {"Fe": 2.51, "Nb": 0.38}, "net_spin_moment_μB_per_formula_unit": 1.99}, "without_it_on_the_same_k_points": {"sizes_of_spin_moments_μB": {"Fe": 2.52, "Nb": 0.38}, "net_spin_moment_μB_per_formula_unit": 2.0}, "list_of_orders": [{"order": "parallel spins on Fe with Nb opposed", "energy_meV_per_magnetic_atom": 0}, {"order": "spins opposed in none of the Fe–Fe pairs at 2.38 Å, none at 4.29 Å, none at 4.85 Å and all at 6.09 Å", "energy_meV_per_magnetic_atom": 1.2}, {"order": "spins opposed in none of the Fe–Fe pairs at 2.38 Å, half at 4.29 Å, all at 4.85 Å and all at 6.09 Å (0.2 μB on only half of the Nb)", "energy_meV_per_magnetic_atom": 47}, {"order": "spins opposed in none of the Fe–Fe pairs at 2.38 Å, half at 4.29 Å, all at 4.85 Å and none at 6.09 Å (0.2 μB on only half of the Nb)", "energy_meV_per_magnetic_atom": 48}, {"order": "spins opposed in all of the Fe–Fe pairs at 2.38 Å, none at 4.29 Å, all at 4.85 Å and none at 6.09 Å (no moment on Nb)", "energy_meV_per_magnetic_atom": 206}]}, "ground_state": {"method": "r²SCAN+rVV10", "program": "dft", "energy_above_hull_meV_per_atom": 50}, "notes_on_the_results": {"notes": ["By their coarse meshes of k-points, the list's energies can be several meV off.", "The magnetic order is undecided, since the lowest states are too close to rank with confidence. One of them has opposed spins and no net moment, and the values are for another.", "This is the lowest state found from 17 collinear starts. The list's distances and energies, per Fe, are from rougher runs with fewer k-points, on the structure relaxed from parallel spins. With the two compared states relaxed and with the full k-points, the best other state whose large spins aren't parallel lies 1.4 meV per Fe higher. The list leaves out further states, from +60 up."]}}